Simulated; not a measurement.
{"formula": "InCr3Te3", "space_group": "P6_3/m", "property": "refractive index and optical absorption", "method": {"name": "r²SCAN by independent particles, moved to HSE06's gap, without excitons, local fields, phonons or spin–orbit coupling", "program": "dft", "known_error": "We have no test on magnets, and in our tests on 54 other crystals with direct gaps over 1.2 eV, it missed the refractive index measured below the gap by 3% on average."}, "notes": ["In a magnet one shift for all transitions is crude, and those within an ion's own shell, which colour many such crystals, are missing. If p, d or f levels of Te form a band edge, spin–orbit coupling mixes them, which can brighten a weak or forbidden transition, though not one that parity forbids.", "Spin–orbit coupling, which is left out, narrows the band gap by an estimated 0.09 eV, and may move the onsets by as much.", "HSE06 can open a false gap in a magnetic chalcogenide, pnictide or intermetallic compound of V, Cr, Fe, Co or Ni that is really a metal, or make a real gap far too wide: in one of our tests three times the measured one.", "The onsets share the error of HSE06's gap. In our tests on 44 magnetic insulators of 3d metals, HSE06 missed the measured gap, mostly an edge of absorption, by 0.7 eV on average, and was usually too wide.", "The remaining notes are on the crystal's structure and ground state.", "r²SCAN can choose the wrong magnetic order, or give one to a crystal that really has none.", "r²SCAN puts the magnetic metals Cr, Fe and Co too low in energy beside many of their compounds, so this crystal's energy above the hull may be too high."], "caution": "Some of these results are doubtful; see the notes after them.", "structure": {"cell": {"a": 9.438, "c": 4.727}, "sites": [["In", "2c", "1/3", "2/3", 0.25], ["Cr", "6h", 0.0385, 0.2025, 0.25], ["Te", "6h", 0.3656, 0.2964, 0.25]], "relaxed_in": "r²SCAN", "starting_structure": "a guess, made by putting other elements into another crystal's structure, and relaxing or resizing it with learned potentials"}, "values": {"refractive_index_at_long_wavelengths": 3.64, "electronic_permittivity": 13.3, "refractive_index_at_589_nm": 3.47, "refractive_index_at_589_nm_by_polarisation": {"across c": 3.47, "along c": 3.49}, "birefringence_at_long_wavelengths": 0.17, "birefringence_at_589_nm": 0.019, "abbe_number": null, "onset_of_direct_absorption_at_1_per_μm_eV": 1.1, "onset_above_band_gap_eV": 0.2, "onset_of_direct_absorption_at_10_per_μm_eV": 1.38, "direct_absorption_at_589_nm_per_μm": 22, "efficiency_of_an_ideal_solar_cell_0.5_μm_thick_by_direct_absorption_percent": 24.8}, "ground_state": {"method": "r²SCAN", "program": "dft", "energy_above_hull_meV_per_atom": 104, "magnetic_order": "antiferromagnetic"}, "notes_on_the_results": {"notes": ["Every transition is moved up by 0.49 eV, which makes the least direct gap 1.05 eV, as in HSE06. The band gap in HSE06 is 0.90 eV, and without phonons nothing is absorbed between the two.", "The transition across r²SCAN's least direct gap, at Γ, is weak: its Kane energy 2|p|²/m is 0.54 eV, as a mean over polarisations (0.81 across c and 0.00 along c). That is summed over the 2 transitions within about 0.03 eV of the lowest. The first transition at that point whose mean Kane energy is 1 eV or more lies 1.85 eV higher.", "The polarisations' onsets lie close together: their spread, from where one reaches 1 per μm to where all do, is 0.05 eV.", "Up to 8 eV, the mean ε₂, smoothed by 0.1 eV, has peaks of 12 at 1.7 eV and 14 at 4.0 eV.", "Light of 589 nm lies above the direct gap, so the index there is the real part of a complex one, which we haven't tested and which can change fast with the wavelength. The mean index rises by 0.4852 from 656 to 486 nm, for an Abbe number of 5.1, which doesn't count, since the crystal absorbs at or near those wavelengths.", "Sunlight (AM1.5G) offers 52.1 mA/cm² above the band gap of 0.90 eV, of which a film 500 nm thick on a mirror, with no reflection at its front, absorbs 44.3 by direct transitions. With only the radiative loss of a perfect absorber with that gap, a film's efficiency would be 24.8%.", "The remaining notes are on the crystal's structure and ground state.", "The crystal's relaxation moved far from the starting structure.", "Without a U, the gap in r²SCAN of a compound with moments on an open d shell can be several times too narrow."]}, "run_times": {"this_property": ["HSE06 single point with band energies (14 atoms, 45 k-points, bands at 5 k-points, spin-polarised): 2.9 min on 16 vCPUs (Intel Xeon).", "HSE06 single point with band energies (14 atoms, 45 k-points, bands at 5 k-points, spin-polarised): 1.9 min on 32 vCPUs (Intel Xeon).", "PBEsol+U single point, 2 runs (14 atoms, 12 k-points, spin-polarised): 7 to 12 s each on 4 vCPUs (Intel Xeon).", "PBEsol+U search for the lowest filling of the orbitals (14 atoms, 12 k-points, spin-polarised, light settings): 39 s on 4 vCPUs (Intel Xeon).", "r²SCAN single point with independent-particle optics (14 atoms, 128 k-points, 199 bands, k·p interpolation between the k-points, spin-polarised): 59 s on 16 vCPUs (AMD EPYC).", "r²SCAN single point with independent-particle optics (14 atoms, 128 k-points, 1 k-point for the optics, 52 empty bands, spin-polarised): 96 s on 16 vCPUs (Intel Xeon).", "Together these used 2.5 vCPU-hours."]}}